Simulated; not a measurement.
{"series": "Reduction of W(VI) with 1 × fluoride, at a net charge of q, to W(V), with a proton for each electron", "what_changes": "the net charge q, by protons", "about": "These values are gathered from the members' own records, and the series may have further members that aren't given here. A pair of members is compared in the methods that have both. The methods disagree on it if two put it in opposite orders, each by more than any stated margin, and it's otherwise too close to tell if one is within that margin. Signs are counted likewise. A percentage is null where the mean size is within the margin. Agreement between methods doesn't show that they're right.", "quantities": [{"quantity": "standard potential against the hydrogen electrode, in V, with 12 outer waters", "methods_and_checks": ["Single points in def2-TZVPD and SMD water, with any CCSD(T) in a local approximation (DLPNO) and near its basis limit, on B3LYP-D4's structures and vibrations of the lowest forms that a learned potential proposed, at 25 °C. Any CCSD(T) has ωB97M-V's outer waters. All methods share their arrangements, which scatter by about 6 kJ/mol a solute, so small differences between members may be chance. Against 76 potentials that were measured, or follow from measured constants, ωB97M-V's values with 12 outer waters were 0.20 V off on average (34% of their mean size), with a mean error of +0.12. The other methods' average misses were: PBE0-D3(BJ) 0.19, r²SCAN-D4 0.31, CCSD(T) 0.08 (on 12). Between like-charged cases that differ only in the ion or the ligand, the 104 changes were off by 35% of their measured mean size, and 96% of the 83 of 0.2 V or more had the right sign. Within one oxidation state, the 46 changes were off by 14% of their measured mean size, and 100% of the 35 of 0.2 V or more had the right sign. The check of ωB97M-V, whose marks were 0.3 V, 50% and 85%, was passed."], "members": [{"member": "q = 0", "note": "[WO₂F(OH)(H₂O)₂] + H⁺ + e⁻ ⇌ [WOF(OH)₂(H₂O)₂].", "ωB97M-V": -0.26, "PBE0-D3(BJ)": -0.35, "r²SCAN-D4": -0.64}, {"member": "q = −1", "note": "[WO₂F(OH)₂(H₂O)]⁻ + H⁺ + e⁻ ⇌ [WOF(OH)₃]⁻ + H₂O.", "ωB97M-V": -0.55, "PBE0-D3(BJ)": -0.57, "r²SCAN-D4": -0.98}, {"member": "q = −2", "note": "[WO₃F(OH)]²⁻ + H₂O + H⁺ + e⁻ ⇌ [WOF(OH)₄]²⁻.", "ωB97M-V": -0.41, "PBE0-D3(BJ)": -0.64, "r²SCAN-D4": -0.83}], "agreement": {"margin": 0.05, "all methods": {"on_each_member's_sign": {"agree": 3, "disagree": 0}, "on_each_pair's_order": {"agree": 2, "disagree": 1}}, "PBE0-D3(BJ) against ωB97M-V": {"on_each_member's_sign": {"agree": 3, "disagree": 0}, "on_each_pair's_order": {"agree": 2, "disagree": 1}, "mean_difference": -0.113, "mean_absolute_difference_as_percent_of_the_mean_size": 27.9, "mean_absolute_difference_in_changes_between_members_as_percent_of_their_mean_size": 72.4}, "r²SCAN-D4 against ωB97M-V": {"on_each_member's_sign": {"agree": 3, "disagree": 0}, "on_each_pair's_order": {"agree": 3, "disagree": 0}, "mean_difference": -0.41, "mean_absolute_difference_as_percent_of_the_mean_size": 100.8, "mean_absolute_difference_in_changes_between_members_as_percent_of_their_mean_size": 17.2}}}, {"quantity": "standard potential against the hydrogen electrode, in V, with no outer waters", "methods_and_checks": ["Single points in def2-TZVPD and SMD water, with any CCSD(T) in a local approximation (DLPNO) and near its basis limit, on B3LYP-D4's structures and vibrations of the lowest forms that a learned potential proposed, at 25 °C. Each species' form was chosen by ωB97M-V, allowing for outer waters, and so needn't be its lowest without them, or in another method. Against 76 potentials that were measured, or follow from measured constants, ωB97M-V's values with no outer waters were 0.47 V off on average (83% of their mean size), with a mean error of +0.43. The other methods' average misses were: PBE0-D3(BJ) 0.36, r²SCAN-D4 0.27, LC-ωPBE-D3(BJ) 0.44, CCSD(T) 0.29 (on 12). Between like-charged cases that differ only in the ion or the ligand, the 104 changes were off by 29% of their measured mean size, and 99% of the 83 of 0.2 V or more had the right sign. Within one oxidation state, the 46 changes were off by 18% of their measured mean size, and 100% of the 35 of 0.2 V or more had the right sign. The check of ωB97M-V, whose marks were 0.3 V, 50% and 85%, was missed."], "members": [{"member": "q = 0", "note": "[WO₂F(OH)(H₂O)₂] + H⁺ + e⁻ ⇌ [WOF(OH)₂(H₂O)₂].", "ωB97M-V": -0.45, "PBE0-D3(BJ)": -0.55, "r²SCAN-D4": -0.84, "LC-ωPBE-D3(BJ)": -0.37}, {"member": "q = −1", "note": "[WO₂F(OH)₂(H₂O)]⁻ + H⁺ + e⁻ ⇌ [WOF(OH)₃]⁻ + H₂O.", "ωB97M-V": -0.37, "PBE0-D3(BJ)": -0.41, "r²SCAN-D4": -0.76, "LC-ωPBE-D3(BJ)": -0.27}, {"member": "q = −2", "note": "[WO₃F(OH)]²⁻ + H₂O + H⁺ + e⁻ ⇌ [WOF(OH)₄]²⁻.", "ωB97M-V": -0.6, "PBE0-D3(BJ)": -0.81, "r²SCAN-D4": -1.03, "LC-ωPBE-D3(BJ)": -0.55}], "agreement": {"margin": 0.05, "all methods": {"on_each_member's_sign": {"agree": 3, "disagree": 0}, "on_each_pair's_order": {"agree": 3, "disagree": 0}}, "PBE0-D3(BJ) against ωB97M-V": {"on_each_member's_sign": {"agree": 3, "disagree": 0}, "on_each_pair's_order": {"agree": 3, "disagree": 0}, "mean_difference": -0.117, "mean_absolute_difference_as_percent_of_the_mean_size": 24.6, "mean_absolute_difference_in_changes_between_members_as_percent_of_their_mean_size": 73.9}, "r²SCAN-D4 against ωB97M-V": {"on_each_member's_sign": {"agree": 3, "disagree": 0}, "on_each_pair's_order": {"agree": 3, "disagree": 0}, "mean_difference": -0.403, "mean_absolute_difference_as_percent_of_the_mean_size": 85.2, "mean_absolute_difference_in_changes_between_members_as_percent_of_their_mean_size": 17.4}, "LC-ωPBE-D3(BJ) against ωB97M-V": {"on_each_member's_sign": {"agree": 3, "disagree": 0}, "on_each_pair's_order": {"agree": 3, "disagree": 0}, "mean_difference": 0.0767, "mean_absolute_difference_as_percent_of_the_mean_size": 16.2, "mean_absolute_difference_in_changes_between_members_as_percent_of_their_mean_size": 21.7}}}]}